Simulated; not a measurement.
{"formula": "ReSi2O3(PO4)3", "space_group": "P-1", "property": "elastic stiffness", "method": {"name": "r²SCAN, from the stresses under strains of about 1% with the atoms relaxed, at 0 K", "program": "dft", "known_error": "In our tests of r²SCAN on semiconductors and insulators without moments, the bulk modulus was typically 6% from the measured one (167 crystals), and the shear modulus 4%, mostly too high (57)."}, "notes": ["The constants are the independent ones, in Voigt's notation, with x along a and y in the plane of a and b.", "The first three moduli are a polycrystal's, as Hill's means of Reuss's and Voigt's bounds, and they give the sound speeds and the Debye temperature. The hydrostatic bulk modulus is a single crystal's, in the limit of zero pressure. The minimum conductivity is Cahill's estimate of what vibrations alone would carry in the same solid fully disordered, at high temperature, and isn't the crystal's.", "An elastically stable crystal can still have unstable vibrations.", "The values leave out spin–orbit coupling.", "The remaining notes are on the crystal's structure and ground state.", "The gap in r²SCAN is typically 20 to 30% too narrow, by our tests."], "values": {"bulk_modulus_GPa": 39.2, "shear_modulus_GPa": 39.6, "young_modulus_GPa": 88.9, "poisson_ratio": 0.12, "elastically_stable": true, "elastic_constants_GPa": {"C11": 125, "C12": 2.2, "C13": 19.2, "C22": 119, "C23": 20.0, "C33": 65.4, "C44": 22.6, "C55": 56.2, "C66": 57.0, "C14": 5.2, "C15": -16.9, "C16": -2.5, "C24": 2.2, "C25": -6.8, "C26": -1.6, "C34": 7.0, "C35": -26.6, "C36": -2.8, "C45": -10.2, "C46": -2.2, "C56": 6.0}, "density_g_per_cm3": 3.4, "hydrostatic_bulk_modulus_GPa": 34.8, "bulk_modulus_bounds_GPa": [34.8, 43.6], "shear_modulus_bounds_GPa": [34.2, 45.1], "universal_anisotropy_index": 1.8, "bulk_over_shear_modulus": 0.99, "young_moduli_along_x_y_z_GPa": [117, 113, 49.2], "linear_compressibilities_along_x_y_z_per_TPa": [6.91, 6.24, 15.6], "longitudinal_sound_speed_km_per_s": 5.21, "transverse_sound_speed_km_per_s": 3.42, "mean_sound_speed_km_per_s": 3.74, "debye_temperature_K": 469, "minimum_lattice_thermal_conductivity_W_per_m_K": 1.2}, "structure": {"cell": {"a": 7.896, "b": 7.896, "c": 10.906, "alpha": 73.05, "beta": 84.97, "gamma": 60.1}, "sites": [["Re", "2i", 0.2294, 0.9707, 0.9245], ["Si", "2i", 0.1615, 0.179, 0.4735], ["Si", "2i", 0.4841, 0.5685, 0.3472], ["P", "2i", 0.0847, 0.6218, 0.3272], ["P", "2i", 0.1646, 0.8175, 0.674], ["P", "2i", 0.4768, 0.0685, 0.6715], ["O", "1a", 0, 0, 0], ["O", "1h", 0.5, 0.5, 0.5], ["O", "2i", 0.0283, 0.1432, 0.3748], ["O", "2i", 0.0391, 0.7362, 0.4285], ["O", "2i", 0.0439, 0.2517, 0.7953], ["O", "2i", 0.0749, 0.4279, 0.3772], ["O", "2i", 0.1374, 0.8744, 0.7973], ["O", "2i", 0.2561, 0.9219, 0.572], ["O", "2i", 0.2798, 0.0983, 0.0021], ["O", "2i", 0.3009, 0.5665, 0.2933], ["O", "2i", 0.3029, 0.2157, 0.5735], ["O", "2i", 0.3164, 0.5824, 0.7061], ["O", "2i", 0.3596, 0.097, 0.3767], ["O", "2i", 0.3773, 0.726, 0.009], ["O", "2i", 0.4221, 0.9636, 0.7968], ["O", "2i", 0.4506, 0.7988, 0.2925]], "relaxed_in": "r²SCAN", "starting_structure": "a calculated one from the Materials Project"}, "ground_state": {"method": "r²SCAN", "program": "dft", "energy_above_hull_meV_per_atom": 0, "magnetic_order": "none"}, "run_times": {"this_property": ["r²SCAN relaxation in a fixed cell for the elastic constants, 13 runs (42 atoms, 40 k-points): from 39 s (4 steps) to 66 s (7 steps) on 16 vCPUs (AMD EPYC), summing to 11 min."]}}